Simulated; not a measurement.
{"formula": "V4InC2S", "space_group": "P-6m2", "property": "a calculation that gave no result", "of": {"calculation": "the spins' linear response", "settings": {"transition": "Curie", "functional": "r2SCAN"}}, "method": {"name": "the spins' linear response, for the crystal as relaxed in r²SCAN", "program": "dft"}, "caution": "The crystal's structure or ground state is in some doubt; see the notes after the results.", "structure": {"cell": {"a": 3.058, "c": 12.057}, "sites": [["V", "2g", 0, 0, 0.3653], ["V", "2h", "1/3", "2/3", 0.1933], ["In", "1a", 0, 0, 0], ["C", "2i", "2/3", "1/3", 0.2737], ["S", "1d", "1/3", "2/3", 0.5]], "relaxed_in": "r²SCAN", "starting_structure": "a calculated one from the Open Quantum Materials Database"}, "ground_state": {"method": "r²SCAN", "program": "dft", "energy_above_hull_meV_per_atom": 64, "magnetic_order": "ferromagnetic", "kind_of_order_is_decided_in_this_method": false}, "notes_on_the_results": {"notes": ["The calculation in r²SCAN gave no ordering temperature. In this calculation the moments die, so there is nothing to couple.", "The remaining notes are on the crystal's structure and ground state.", "The magnetic order is undecided, since the lowest states are too close to rank with confidence. DFT often gives a metal weak moments that the real one lacks, so this one's may not be real."]}, "run_times": {"this_calculation": ["r²SCAN single point (8 atoms, 243 k-points, spin-polarised, light settings): 9 s on 4 vCPUs (AMD EPYC)."]}}